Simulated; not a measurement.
{"formula": "YFeAl3", "space_group": "Pnma", "property": "relaxed structure and formation energy", "method": {"name": "r²SCAN", "program": "dft", "known_error": "On magnetic metals in our tests, it missed measured formation enthalpies by 0.08 eV per atom and volumes by 2% on average. Its competing phases and elements may have used any of our builds. Put on one zero, their energies agreed within 0.13 meV per atom in nine of ten, but about one magnetic run in fifty ended in another state."}, "notes": ["A learned potential took the relaxation's first steps, and DFT finished it. No distortion of lower symmetry was looked for, except any that an order of spins or orbitals brings, so the crystal may be unstable against one.", "The hull is built from a list of measured and predicted phases of these elements, in the same method. Most of those were relaxed by a learned potential and then loosely by DFT, which in a few left the potential's cell as it was.", "In our tests the cohesive energies of 22 transition metals missed by 0.4 eV per atom on average, and a compound carries its elements' errors in proportion.", "The states at the Fermi level are averaged over about 0.1 eV.", "A label such as Al1 counts that element's sites, in the structure's order.", "The formation energy is relative to hcp Y (ferromagnetic in r²SCAN, unlike the real metal; the moments lower that metal by about 40 meV per Y atom), ferromagnetic bcc Fe and fcc Al.", "Our list of phases has no other structure of this formula, so none was compared.", "r²SCAN puts the magnetic metals Cr, Fe and Co too low in energy beside many of their compounds, so one that has been made can seem unstable, most of all where that element is among its competing phases. In our tests, the formation energies of CoSb, Co₂P, Zr₂Co, HfCo₂, FeGe, FeSi and Cr₃Si lay about 0.1 to 0.2 eV per atom above measured ones, but those of Pt's alloys with Cr or Fe (CrPt₃, FePt, FePt₃ and Fe₃Pt) lay about as far below.", "r²SCAN can give a metal moments that are too large, or that the real one lacks, and can choose the wrong order."], "structure": {"cell": {"a": 8.284, "b": 3.973, "c": 10.881}, "sites": [["Y", "4c", 0.1885, 0.25, 0.0089], ["Fe", "4c", 0.1248, 0.25, 0.3588], ["Al", "4c", 0.0494, 0.25, 0.5821], ["Al", "4c", 0.3484, 0.25, 0.7227], ["Al", "4c", 0.3957, 0.25, 0.2769]], "relaxed_in": "r²SCAN", "before_relaxation": {"source": "a calculated one from the Alexandria database", "space_group": "Pnma", "cell": {"a": 8.246, "b": 4.015, "c": 10.723}, "sites": [["Y", "4c", 0.1925, 0.25, 0.0095], ["Fe", "4c", 0.1269, 0.25, 0.3592], ["Al", "4c", 0.046, 0.25, 0.5815], ["Al", "4c", 0.3438, 0.25, 0.7271], ["Al", "4c", 0.3982, 0.25, 0.2773]]}}, "values": {"formation_energy_eV_per_atom": -0.377, "energy_above_hull_meV_per_atom": 88, "cohesive_energy_eV_per_atom": 4.29, "band_gap_eV": 0.0, "states_at_fermi_level_per_eV_per_atom": 0.37, "unenhanced_sommerfeld_coefficient_mJ_per_K2_per_mol_of_atoms": 0.88, "density_g_per_cm3": 4.19, "volume_Å3_per_atom": 17.91, "magnetic_order": "antiferromagnetic", "kind_of_order_is_decided_in_this_method": true, "net_moment_μB_per_formula_unit": 0.0, "dimensions_of_bonding": 3, "is_polar": false, "nearest_neighbours_Å": {"Fe–Al": 2.41, "Y–Fe": 3.0}, "neighbours": {"Y": "2 Fe at 3.00 Å, 11 Al at 3.05 to 3.78 Å and 2 Y at 3.71 Å", "Fe": "7 Al at 2.41 to 2.54 Å and 2 Y at 3.00 Å", "Al1": "3 Fe (1 at 2.51 and 2 at 2.54 Å), 6 Al at 2.70 to 2.94 Å and 3 Y (2 at 3.05 and 1 at 3.15 Å) [distorted cuboctahedron]", "Al2": "2 Fe at 2.49 Å, 6 Al (1 at 2.70, 2 at 2.90 and 3 at 2.91 Å) and 4 Y (2 at 3.07, 1 at 3.38 and 1 at 3.78 Å)", "Al3": "2 Fe at 2.41 Å (164° apart), 6 Al (2 at 2.90, 2 at 2.91 and 2 at 2.94 Å) and 4 Y (2 at 3.29, 1 at 3.36 and 1 at 3.38 Å) [distorted cuboctahedron]"}, "shortest_distances_of_other_pairs_Å": {"Fe–Fe": 3.97}, "lowest_mixture_of_other_formulas": [{"formula": "YFe5Al7", "space_group": "Imm2", "share_of_atoms": 0.52, "formation_energy_eV_per_atom": -0.358, "structure_is_from": "the Materials Project"}, {"formula": "YAl2", "space_group": "Fd-3m", "share_of_atoms": 0.48, "formation_energy_eV_per_atom": -0.581, "structure_is_from": "the Materials Project"}], "energy_above_that_mixture_meV_per_atom": 88}, "notes_on_the_results": {"notes": ["The relaxed crystal is itself among the listed phases, one built by analogy with a form of YNiAl₃."]}, "run_times": {"relaxation_and_ground_state": ["The learned potential PET-OMat, first guess at the structure, which DFT may not use (20 atoms): 11 s on 4 vCPUs (AMD EPYC).", "r²SCAN single point, 2 runs (20 atoms): 15 s (108 k-points, light settings) and 21 s (36 k-points, spin-polarised) on 4 vCPUs (AMD EPYC).", "r²SCAN single point, 20 runs (spin-polarised): from 8 s (20 atoms, 108 k-points, light settings) to 45 s (40 atoms, 72 k-points, light settings) on 16 vCPUs (AMD EPYC), summing to 7.2 min.", "r²SCAN relaxation, 2 runs (20 atoms, 120 k-points, spin-polarised, 5 steps): 26 to 34 s each on 16 vCPUs (AMD EPYC).", "r²SCAN single point with band energies (20 atoms, 264 k-points, bands at 120 k-points, spin-polarised): 68 s on 16 vCPUs (AMD EPYC).", "Together these used 2.5 vCPU-hours."]}}